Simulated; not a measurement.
{"material": "amorphous Ga₃₂Si₂₈W₂₀Zn₂₀ oxide", "nominal_atomic_percent": {"Ga": 11.27, "O": 64.79, "Si": 9.86, "W": 7.04, "Zn": 7.04}, "how_its_cells_were_made": "The learned potential PET-MAD-S 1.6 cooled 6 melts of about 100 atoms (starting temperature 3400 to 4300 K) at 75 to 96 K/ps, with its pressure corrected to DFT's, to 45% of their starting temperature, and then to 300 K in a few ps. VASP, in r²SCAN+rVV10 without spin, then relaxed each glass's atoms and volume at 0 K. Springs kept the hot anions from pairing. So fast a quench leaves more disorder than a real glass has, and the composition may really crystallise or unmix.", "cell": "Number 2 of 6. One cell's values scatter about the glass's.", "atoms_in_the_cell": {"Ga": 10, "O": 63, "Si": 10, "W": 7, "Zn": 7}, "structure": {"method": "A learned potential's quench, last relaxed in r²SCAN+rVV10 by our DFT code.", "cubic_cell_side_angstrom": 10.898, "positions_angstrom": {"Ga": [[5.54, 9.25, 7.34], [1.85, 0.71, 10.28], [3.07, 8.46, 6.37], [0.51, 7.97, 2.24], [3.08, 8.4, 9.58], [2.91, 2.3, 1.86], [9.58, 1.35, 9.87], [3.77, 5.03, 2.37], [6.94, 4.56, 4.8], [5.55, 2.06, 3.24]], "O": [[6.25, 8.89, 9.17], [6.44, 2.14, 7.27], [4.1, 7.91, 0.19], [4.06, 0.84, 2.73], [8.23, 5.43, 5.76], [10.85, 5.68, 5.42], [9.37, 7.77, 9.61], [3.98, 8.26, 7.97], [2.06, 9.83, 9.96], [7.52, 9.76, 0.83], [2.12, 7.26, 5.46], [6.5, 5.64, 3.43], [3.83, 2.97, 8.09], [4.26, 3.29, 2.79], [4.44, 0.08, 7.82], [10.62, 3.68, 1.78], [5.56, 0.53, 10.29], [2.11, 4.62, 9.26], [6.08, 3.23, 10.54], [5.34, 5.93, 8.89], [5.2, 5.35, 1.18], [10.77, 9.33, 3.36], [6.76, 2.76, 4.56], [1.61, 3.81, 6.69], [2.18, 9.95, 6.88], [6.82, 10.41, 6.69], [8.04, 5.73, 8.49], [10.39, 8.79, 0.87], [0.74, 0.92, 6.23], [9.89, 1.77, 8.14], [6.72, 1.71, 1.85], [2.49, 10.08, 4.12], [1.87, 1.36, 8.54], [5.8, 4.79, 6.31], [1.31, 1.56, 2.37], [10.67, 5.63, 8.56], [9.75, 9.84, 5.75], [5.66, 0.58, 4.54], [9.22, 7.58, 4.43], [4.59, 9.08, 2.55], [1.6, 7.3, 9.4], [8.11, 9.89, 3.67], [3.11, 5.56, 7.05], [8.73, 1.29, 5.9], [2.57, 4.78, 4.26], [4.56, 9.26, 5.53], [9.72, 1.21, 2.52], [8.25, 0.07, 9.27], [0.44, 5.6, 0.14], [0.49, 6.2, 2.6], [7.24, 6.77, 0.95], [10.63, 10.09, 8.24], [3.11, 1.8, 0.1], [7.6, 4.17, 1.58], [2.08, 8.72, 1.66], [0.07, 2.97, 4.24], [9.51, 7.31, 7.0], [8.56, 2.24, 0.1], [2.23, 4.29, 1.59], [3.19, 1.52, 5.64], [3.49, 6.77, 2.67], [0.08, 0.6, 10.8], [6.38, 7.54, 6.84]], "Si": [[6.7, 5.49, 1.84], [1.03, 5.79, 9.57], [2.78, 4.14, 7.86], [3.52, 8.06, 1.75], [0.72, 4.95, 1.6], [9.41, 6.65, 8.47], [9.43, 6.5, 5.6], [9.41, 9.22, 4.29], [10.81, 2.38, 2.76], [7.21, 2.85, 0.68]], "W": [[2.88, 0.68, 7.22], [6.86, 10.28, 10.13], [4.16, 10.27, 3.88], [10.17, 0.33, 6.98], [6.46, 5.93, 7.53], [1.78, 5.47, 5.63], [6.94, 1.17, 5.96]], "Zn": [[10.83, 10.67, 1.77], [1.53, 2.39, 5.15], [4.63, 2.37, 9.77], [5.58, 6.67, 10.66], [7.99, 0.34, 2.4], [8.67, 7.96, 0.57], [0.17, 9.0, 9.87]]}}, "density": {"method": "The volume that VASP's r²SCAN+rVV10 gave after the learned potential's quench.", "known_error": "It was 4% from the measured density (root mean square) in 45 oxide glasses and dense films.", "g_per_cm3": 4.79}, "thermal_conductivity": {"method": "Calculated by the harmonic theory of Allen and Feldman, in r²SCAN+rVV10 without spin, by our plane-wave PAW DFT code. That relaxed the cell's atoms again at its volume, to 0.003 eV/Å, and found its force constants by perturbation theory, at 500 eV and Γ. They were interpolated to 4×4×4 wavevectors, with the long-ranged forces of the Born charges. A mode's diffusivity sums its couplings to the others by the heat flux, and we gave that sum's delta function a Gaussian's standard deviation of 1.2 meV, which is four spacings of the lower half of the modes. The modes have Bose–Einstein statistics, and the structure is frozen at every temperature. Anharmonicity, the long free paths of sound waves, any electrons' heat and a film's interfaces are left out.", "known_error": "It usually reads low, and it failed its check on films. For about 55 bulk oxide glasses at room temperature, it gave a median 0.8 of the measured value, and 0.65 to 1.1 for eight in ten. About a quarter of those were measured as diffusivities, which we multiplied by our own heat capacities. For 19 oxide and nitride films the median was 0.8 too, but that range was 0.5 to 1.6, and it predicted the changes between one laboratory's films no better than assuming none. In–Zn and In–Ga–Zn oxides read 0.45 to 0.75, and no oxide of Hf or Zr could be checked. Other temperatures are nearly unchecked, and the cold values can be much lower still, as Si₃N₄'s was at 100 K.", "at_300_k_w_per_m_k": 0.609, "along_x_y_and_z_at_300_k_w_per_m_k": [0.533, 0.633, 0.661], "by_temperature_w_per_m_k": {"100 K": 0.365, "150 K": 0.468, "200 K": 0.533, "250 K": 0.577, "300 K": 0.609, "400 K": 0.652, "500 K": 0.678, "600 K": 0.695}}, "dielectric_response": {"method": "Perturbation theory in r²SCAN+rVV10 by our DFT code, on a shifted 2×2×2 mesh, with the ions' part from the harmonic modes at Γ. One soft mode can dominate that part in a cell.", "known_error": "These weren't themselves checked against measurements. In 356 oxide cells both constants were a median 2% above those of a method in VASP, whose static constant erred by about 25% against measured oxides. That one was 1.6 to 1.8 times too high for five of nine films with much La or Zr, and only 0.4 to 0.6 of the four highest measured constants, those of Nb₂O₅, SrTa₂O₆, LaLuO₃ and a bismuth borate.", "electronic_dielectric_constant": 3.15, "static_dielectric_constant": 9.87, "mean_born_charges_e": {"Ga": 3.06, "O": -1.78, "Si": 3.35, "W": 4.64, "Zn": 2.2}}, "run_times": ["r²SCAN+rVV10 relaxation, perturbation theory with a field and Allen–Feldman sums in our DFT code (97 atoms): 550 s on 16 vCPUs (AMD EPYC)."]}